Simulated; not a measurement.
{"about": "The threshold displacement energy is the least kinetic energy that one atom of a crystal has to be given for a defect to be left behind. It decides which ions and electrons damage the crystal in plasma etching, ion implantation and electron microscopy, and it depends strongly on the direction of the kick.", "case": "Ga, bonded to 4 P, in GaP (zinc blende structure), kicked in one direction (random direction 6, along [1 1 0.17], 28° from pointing at a bonded neighbour)", "series": ["Displacing Ga, bonded to 4 P, in GaP (zinc blende structure), as the kick's direction (indexed in cubic axes) changes", "Displacing an atom A, bonded to 4 X, in crystals AX of the zinc blende structure, with the kick's direction fixed (random direction 6, along [1 1 0.17], 28° from pointing at a bonded neighbour), as the crystal changes"], "method": "Born–Oppenheimer molecular dynamics in r²SCAN, in VASP (plane waves to 300 eV, the PAW files Ga, P, one mean-value k-point, no spin, and Gaussian smearing of 0.1 eV), in a cell of 144 atoms at the lattice constants of r²SCAN. One atom of the relaxed crystal is given the kick, and our own velocity Verlet integrator moves the atoms on VASP's forces. Friction on the half of the atoms that lie farthest from the kick stands in for the rest of the crystal. A trajectory ends once every atom is back on a site of its own element, though not necessarily its first one, or once the damage has stopped changing. What is left is then relaxed, and counts as damage if an atom is still out of place and the cell lies over 0.5 eV above the perfect one. The kick is raised in strides of 20%, or more while no atom gets far, and the first stride that leaves damage is halved. Where an atom first went over 1.8 bonds and came back, at under two thirds of the threshold, the kicks 9.5% on either side are tried too.", "limits": "The nuclei are classical and start at rest, with no thermal or zero-point motion, which would blur the threshold. The electrons stay in their lowest state without spin, so excited states and doping play no part. The cell as a whole is neutral, though a vacancy and an interstitial in it can take opposite charges. Damage counts as lasting if it's still there at the end, however small the barrier to its healing, so much of it may not survive at room temperature. A stronger kick doesn't always leave more damage, and a narrow window of damage can be missed between the kicks that were tried, or below them.", "tests_of_the_method": "The cell's size, the friction and the rules for ending a trajectory were tested without DFT, on 180 thresholds in eight classical models of Si, diamond, SiC, GaN, CdTe, quartz and MgO, against longer runs in cells of about 4,000 atoms with no friction, and with the damage relaxed in both. Of the thresholds for any damage, 60% were the same and 86% within 20%, but 8% differed by over a factor of 1.5, and those for a vacancy and an interstitial did about as well. In the same models a search in steps of 9.5% found a lower window of damage in a tenth of the cases, a median 30% lower. The PAW files' errors at short range are from two free atoms' energy in r²SCAN, in VASP at 400 eV, less that with all electrons, in PySCF. Of 24 relaxed vacancy–interstitial pairs that were drawn at random (in Al2O3, AlN, GaAs, Ge, MgO, Si3N4, SiC, SiGe, SiO2), and run for 0.5 ps at about 250 K, 24 lasted. ", "lab_check": "In tetrahedral semiconductors this method passed its check against measurements. It sets r²SCAN's least threshold for a vacancy and an interstitial, over 10 to 16 directions, against one study's least threshold for each atom, as measured by irradiation with electrons: Si in Si, 10.4 against 12.9 eV (−19%, Loferski and Rappaport, Phys. Rev. 111, 432 (1958)); Ge in Ge, 9.52 against 14.5 eV (−34%, Loferski and Rappaport, Phys. Rev. 111, 432 (1958)); C in diamond, 31.1 against 35 eV (−11%, Phys. Rev. B 14, 3690 (1976)); C in SiC (3C), 18 against 21 eV (−14%, Limoge, C. R. Physique 9, 370 (2008)); As in GaAs, 10.4 against 10 eV (+4%, Barry et al., IEEE Trans. Nucl. Sci. 37, 1726 (1990)); P in InP, 10.4 against 8 eV (+30%, Massarani and Bourgoin, Phys. Rev. B 34, 2470 (1986)); Ga in GaN, 23.7 against 19 eV (+25%, IEEE Trans. Nucl. Sci. (2002)). The median error is 19%, against a pass mark of 25%. Of the 13 pairs whose measured values differ by a factor of 1.5 or more, 11 are in the right order, against a mark of 80%, and the error in their log ratios is 32% of those ratios' size, against a mark of 50%. Our rule for an empty site was changed after InP's first results had been seen. That is 7 of the 14 atoms that were planned, and the rest were left out for their cost and their little use in chips. Indium in InP wasn't among them, as its two measurements disagree (3 to 4 eV, and 6.7), but our 10.4 eV is at least 55% over both, and with 6.7 the pairs' order would just miss its mark. Our damage may be among any element and has to last only a picosecond or less, whereas a measurement is put down to one element, and sees only defects that last far longer.", "crystal_in_r²SCAN": {"name": "GaP (zinc blende structure)", "axes_in_which_directions_are_indexed_Å": {"a": [5.467, 0.0, 0.0], "b": [0.0, 5.467, 0.0], "c": [0.0, 0.0, 5.467]}, "volume_per_atom_Å³": 20.42, "masses_Da": {"Ga": 69.72, "P": 30.97}, "shortest_distance_between_the_supercell's_images_Å": 15.9, "the_struck_atom's_bonds_Å": {"P": [2.37, 2.37, 2.37, 2.37]}, "the_struck_atom's_Bader_charge": 0.8, "mean_Bader_charges": {"Ga": 0.8, "P": -0.8}}, "direction": {"name": "random direction 6, along [1 1 0.17], 28° from pointing at a bonded neighbour", "unit_vector": [0.7, 0.704, 0.12], "atoms_near_its_line": [{"element": "P", "ahead_Å": 2.08, "aside_Å": 1.12}, {"element": "Ga", "ahead_Å": 3.84, "aside_Å": 0.46}]}, "threshold_displacement_energy_in_r²SCAN": {"for_any_lasting_damage": {"eV": 34.2, "between_eV": [32.6, 35.7]}, "for_a_vacancy_and_an_interstitial": {"eV": 34.2, "between_eV": [32.6, 35.7]}, "about": "Each is the middle of the two kicks that it lies between. The second needs an empty site: one that is left over when as many sites as possible are each given an atom of their own, within 0.8 of their shortest bond, or 0.65 for an atom of another element that has a nearer site. The second is usually sought up to three times the first, or 153 eV. The first also counts switched bonds and swapped atoms, if they cost over 0.5 eV. Either counts damage among any of the crystal's elements, and not only the struck one."}, "kicks_tried_in_r²SCAN": [{"kick_eV": 6.91, "outcome": "no damage: the crystal healed", "farthest_move_of_the_struck_atom_Å": 1.77, "most_kinetic_energy_of_another_atom_eV": 2.2, "fs": 240, "steps": 57, "drift_in_energy_as_percent_of_the_kick": 0.6}, {"kick_eV": 8.29, "outcome": "no damage: the crystal healed", "farthest_move_of_the_struck_atom_Å": 1.97, "most_kinetic_energy_of_another_atom_eV": 2.7, "fs": 262, "steps": 66, "drift_in_energy_as_percent_of_the_kick": 0.6}, {"kick_eV": 9.95, "outcome": "no damage: the crystal healed", "farthest_move_of_the_struck_atom_Å": 2.16, "most_kinetic_energy_of_another_atom_eV": 3.2, "fs": 291, "steps": 77, "drift_in_energy_as_percent_of_the_kick": 0.7}, {"kick_eV": 11.9, "outcome": "no damage: the crystal healed", "farthest_move_of_the_struck_atom_Å": 2.32, "most_kinetic_energy_of_another_atom_eV": 3.8, "fs": 316, "steps": 88, "drift_in_energy_as_percent_of_the_kick": -0.7}, {"kick_eV": 14.3, "outcome": "no damage: the crystal healed", "farthest_move_of_the_struck_atom_Å": 2.49, "most_kinetic_energy_of_another_atom_eV": 4.6, "fs": 426, "steps": 117, "drift_in_energy_as_percent_of_the_kick": -1.2}, {"kick_eV": 17.2, "outcome": "no damage: the crystal healed", "farthest_move_of_the_struck_atom_Å": 2.69, "most_kinetic_energy_of_another_atom_eV": 5.5, "fs": 337, "steps": 90, "drift_in_energy_as_percent_of_the_kick": -0.9}, {"kick_eV": 20.6, "outcome": "no damage: the crystal healed", "farthest_move_of_the_struck_atom_Å": 2.95, "most_kinetic_energy_of_another_atom_eV": 6.5, "fs": 588, "steps": 138, "drift_in_energy_as_percent_of_the_kick": -1.7}, {"kick_eV": 24.8, "outcome": "no damage: the crystal healed", "farthest_move_of_the_struck_atom_Å": 3.39, "most_kinetic_energy_of_another_atom_eV": 7.7, "fs": 567, "steps": 154, "drift_in_energy_as_percent_of_the_kick": -1.4}, {"kick_eV": 29.7, "outcome": "no damage: the crystal healed", "farthest_move_of_the_struck_atom_Å": 3.95, "most_kinetic_energy_of_another_atom_eV": 9.0, "fs": 612, "steps": 180, "drift_in_energy_as_percent_of_the_kick": -1.4}, {"kick_eV": 32.6, "outcome": "no damage: the crystal healed", "farthest_move_of_the_struck_atom_Å": 4.34, "most_kinetic_energy_of_another_atom_eV": 9.7, "fs": 647, "steps": 183, "drift_in_energy_as_percent_of_the_kick": -1.7}, {"kick_eV": 35.7, "outcome": "damage (empty sites: 1 P; atoms between sites or sharing one: 2 P)", "farthest_move_of_the_struck_atom_Å": 4.58, "most_kinetic_energy_of_another_atom_eV": 10.4, "stored_energy_eV": 7.7, "fs": 1754, "steps": 380, "drift_in_energy_as_percent_of_the_kick": -3.0}], "course_of_the_weakest_damaging_kick_in_r²SCAN": {"kick_eV": 35.7, "columns": ["fs", "the struck atom's distance from its site, Å", "its kinetic energy, eV", "the cell's potential energy, eV"], "rows": [[5.7, 0.56, 33.35, 2.27], [8.06, 0.78, 30.49, 4.79], [11.87, 1.11, 24.47, 8.2], [17.62, 1.55, 19.45, 6.56], [26.13, 2.11, 14.5, 10.23], [38.09, 2.63, 4.68, 15.24], [57.6, 2.96, 3.07, 17.44], [86.4, 3.34, 1.93, 22.83], [130.55, 3.92, 0.62, 26.9], [194.48, 4.52, 0.26, 25.86], [291.74, 4.36, 0.46, 22.76], [434.2, 3.3, 1.15, 19.21], [652.97, 2.26, 0.74, 17.16], [976.46, 0.66, 0.29, 12.88], [1466.91, 0.33, 0.08, 10.77]], "highest_potential_energy": {"eV": 26.9, "as_percent_of_the_kick": 75, "fs": 135.2, "the_struck_atom's_distance_from_its_site_Å": 3.97}, "most_kinetic_energy_of_another_atom": {"element": "P", "eV": 10.41, "fs": 21.9}, "closest_approaches_Å": {"Ga–Ga": 1.66, "Ga–P": 1.65, "P–P": 1.87}, "error_of_the_PAW_files_for_two_free_atoms_that_close_as_percent_of_the_kick": {"Ga–Ga": -0.6, "Ga–P": 1.1, "P–P": -0.2}}, "what_it_leaves_in_r²SCAN": {"kick_eV": 35.7, "the_struck_atom_ends": "on its own site, 0.4 Å from its start", "empty_sites": [{"element": "P", "from_the_struck_atom's_site_Å": 2.37}], "atoms_out_of_place": 2, "those_atoms": [{"atom": "another P (number 121)", "moved_Å": 3.31, "nearest_site": "P", "from_that_site_Å": 1.14, "from_the_nearest_empty_site_or_its_periodic_image_Å": 6.56, "shares_that_site_with_number": 1, "neighbours_Å": [["P", 2.1], ["Ga", 2.26], ["Ga", 2.29]]}, {"atom": "another P (number 1)", "moved_Å": 1.15, "nearest_site": "P", "from_that_site_Å": 1.15, "from_the_nearest_empty_site_or_its_periodic_image_Å": 6.59, "shares_that_site_with_number": 121, "neighbours_Å": [["P", 2.1], ["Ga", 2.26], ["Ga", 2.28]]}], "atoms_that_took_a_like_atom's_site": 1, "stored_energy_eV": 7.7, "stored_as_percent_of_the_kick": 22}, "energies_by_method": {"about": "Single points in VASP, without spin, on the r²SCAN structures from the kick of 35.7 eV, each less the perfect cell's energy in the same method. They show how far the methods agree on the energies behind the threshold, and aren't thresholds themselves.", "potential_energy_of_its_highest_frame": {"r²SCAN": {"eV": 26.9}, "PBEsol": {"eV": 23.78, "percent_over_r²SCAN": -11.6}, "RPBE": {"eV": 25.39, "percent_over_r²SCAN": -5.6}, "HSE06": {"eV": 27.04, "percent_over_r²SCAN": 0.5}, "with_other_settings": {"r²SCAN on four k-points": {"eV": 26.82, "percent_over_r²SCAN": -0.3}}, "the_methods_agree_on_its_sign": true}, "energy_stored_in_the_relaxed_damage": {"r²SCAN": {"eV": 7.7}, "PBEsol": {"eV": 6.77, "percent_over_r²SCAN": -12.0}, "RPBE": {"eV": 7.11, "percent_over_r²SCAN": -7.7}, "HSE06": {"eV": 7.69, "percent_over_r²SCAN": -0.1}, "with_other_settings": {"r²SCAN on four k-points": {"eV": 7.6, "percent_over_r²SCAN": -1.3}}, "the_methods_agree_on_its_sign": true}, "spin": "In r²SCAN, a start from parallel moments on the atoms around the damage finds no lower state with spin."}, "projectiles_from_r²SCAN's_threshold_for_any_damage": {"about": "The least energy with which each could hand a free atom of this element 34.2 eV, in one head-on collision. These aren't a real ion's thresholds: it loses energy on its way in and pushes on several atoms at once, but in a compound can hand on more by way of another element's atom.", "ions_eV": {"H": 609.0, "He": 167.0, "B": 73.6, "F": 50.8, "Ar": 36.9, "As": 34.2, "Xe": 37.7}, "electron_keV": 660.0}, "doubts": ["Some of these results are doubtful; see the notes after them."], "structures": {"about": "Lengths are in Å, positions are Cartesian, and atoms are counted from 0.", "primitive_cell": {"symbols": ["Ga", "P"], "cell": [[0.0, 2.7334, 2.7334], [2.7334, 0.0, 2.7334], [2.7334, 2.7334, 0.0]], "positions": [[5.4668, 5.4668, 5.4668], [1.3667, 1.3667, 1.3667]]}, "struck_atom_of_the_primitive_cell": 0, "supercell_in_primitive_vectors": [[-5, 2, 2], [-2, 5, -1], [2, 1, -5]], "struck_atom_of_the_supercell": {"number": 0, "starts_at": [19.134, -5.467, 2.733]}, "supercell_after_the_kick_of_35.7_eV": {"symbols": ["Ga", "P", "Ga", "P", "Ga", "P", "Ga", "P", "Ga", "P", "Ga", "P", "Ga", "P", "Ga", "P", "Ga", "P", "Ga", "P", "Ga", "P", "Ga", "P", "Ga", "P", "Ga", "P", "Ga", "P", "Ga", "P", "Ga", "P", "Ga", "P", "Ga", "P", "Ga", "P", "Ga", "P", "Ga", "P", "Ga", "P", "Ga", "P", "Ga", "P", "Ga", "P", "Ga", "P", "Ga", "P", "Ga", "P", "Ga", "P", "Ga", "P", "Ga", "P", "Ga", "P", "Ga", "P", "Ga", "P", "Ga", "P", "Ga", "P", "Ga", "P", "Ga", "P", "Ga", "P", "Ga", "P", "Ga", "P", "Ga", "P", "Ga", "P", "Ga", "P", "Ga", "P", "Ga", "P", "Ga", "P", "Ga", "P", "Ga", "P", "Ga", "P", "Ga", "P", "Ga", "P", "Ga", "P", "Ga", "P", "Ga", "P", "Ga", "P", "Ga", "P", "Ga", "P", "Ga", "P", "Ga", "P", "Ga", "P", "Ga", "P", "Ga", "P", "Ga", "P", "Ga", "P", "Ga", "P", "Ga", "P", "Ga", "P", "Ga", "P", "Ga", "P", "Ga", "P"], "cell": [[10.9336, -8.2002, -8.2002], [10.9336, -8.2002, 8.2002], [-10.9336, -8.2002, 8.2002]], "positions": [[19.41, -5.41, 3.03], [15.49, -10.53, -1.82], [19.07, -8.26, 5.49], [14.96, -12.4, 1.41], [19.08, -10.91, 8.22], [15.02, -15.07, 4.12], [21.85, -8.21, 8.18], [17.74, -12.32, 4.08], [19.12, -13.67, 10.95], [15.03, -17.77, 6.79], [13.67, -2.73, 0.01], [9.6, -6.83, -4.08], [13.66, -5.41, 2.77], [9.61, -9.55, -1.36], [16.42, -2.75, 2.74], [12.22, -6.69, -1.32], [13.68, -8.19, 5.45], [9.59, -12.3, 1.36], [16.39, -5.48, 5.45], [12.33, -9.57, 1.33], [13.7, -10.94, 8.19], [9.55, -15.03, 4.09], [16.38, -8.19, 8.21], [12.31, -12.3, 4.1], [19.17, -5.5, 8.2], [15.04, -9.56, 4.1], [13.65, -13.81, 10.83], [9.55, -17.76, 6.85], [16.37, -10.93, 10.99], [12.28, -15.04, 6.83], [19.09, -8.21, 10.96], [15.03, -12.33, 6.83], [13.63, -16.38, 13.66], [9.57, -20.52, 9.58], [10.89, -2.72, 2.74], [6.85, -6.83, -1.37], [8.22, -8.23, 5.47], [4.09, -12.23, 1.3], [10.92, -5.47, 5.45], [6.85, -9.57, 1.36], [13.64, -2.74, 5.46], [9.57, -6.81, 1.37], [8.2, -10.95, 8.23], [4.12, -14.84, 3.96], [11.0, -8.21, 8.19], [6.84, -12.26, 4.08], [13.66, -5.46, 8.19], [9.59, -9.57, 4.09], [16.4, -2.69, 8.17], [12.3, -6.83, 4.09], [11.19, -10.72, 10.79], [6.92, -14.92, 6.88], [13.72, -8.18, 10.97], [9.59, -12.26, 6.83], [16.43, -5.35, 10.82], [12.35, -9.58, 6.83], [10.59, -13.68, 13.38], [6.81, -17.78, 9.56], [13.6, -11.36, 13.61], [9.56, -15.02, 9.61], [5.48, -5.5, 5.46], [1.36, -9.59, 1.34], [8.13, -2.72, 5.51], [4.11, -6.92, 1.29], [10.9, 0.0, 5.47], [6.81, -4.09, 1.4], [5.46, -8.21, 8.2], [1.38, -12.27, 4.11], [8.27, -5.56, 8.21], [4.09, -9.56, 4.11], [10.91, -2.75, 8.19], [6.85, -6.87, 4.1], [8.25, -8.18, 10.95], [4.15, -12.29, 6.88], [10.96, -5.45, 10.95], [6.84, -9.58, 6.85], [13.66, -2.72, 10.93], [9.62, -6.89, 6.83], [8.04, -10.77, 13.86], [4.13, -14.95, 9.66], [11.0, -8.16, 13.7], [6.99, -12.32, 9.73], [13.69, -5.43, 13.68], [9.58, -9.56, 9.56], [10.96, -10.96, 16.38], [6.87, -15.02, 12.32], [5.52, 0.34, 5.4], [1.37, -4.14, 1.34], [8.24, 2.8, 5.45], [4.1, -1.37, 1.38], [2.65, -5.5, 8.14], [-1.4, -9.57, 4.09], [5.53, -2.95, 8.33], [1.3, -6.84, 4.06], [8.19, 0.01, 8.22], [4.09, -4.3, 3.95], [2.72, -8.23, 10.94], [-1.43, -12.23, 6.83], [5.44, -5.52, 10.95], [1.36, -9.57, 6.83], [8.19, -2.75, 10.92], [4.08, -6.84, 6.83], [10.92, -0.03, 10.9], [6.92, -4.23, 6.88], [5.47, -8.19, 13.69], [1.35, -12.27, 9.59], [8.2, -5.45, 13.66], [4.11, -9.58, 9.58], [10.91, -2.71, 13.66], [6.84, -6.86, 9.58], [8.2, -8.17, 16.42], [4.1, -12.27, 12.32], [10.85, -5.36, 16.41], [6.85, -9.56, 12.29], [8.23, -10.93, 19.13], [4.1, -15.02, 15.04], [5.46, 5.48, 5.48], [1.39, 1.36, 1.39], [2.67, 0.22, 8.32], [1.49, -1.4, 4.23], [5.55, 2.77, 8.3], [3.6, -0.45, 6.36], [0.0, -5.48, 10.93], [-4.16, -9.59, 6.85], [2.74, -2.73, 10.93], [-1.41, -6.88, 6.78], [5.49, 0.01, 10.94], [1.12, -4.27, 6.72], [2.72, -5.48, 13.67], [-1.4, -9.55, 9.56], [5.45, -2.76, 13.66], [1.35, -6.87, 9.57], [2.71, -8.24, 16.36], [-1.41, -12.28, 12.32], [5.47, -5.47, 16.42], [1.34, -9.57, 12.31], [5.47, -8.22, 19.13], [1.35, -12.31, 15.02], [0.02, 0.0, 10.91], [-4.1, -4.13, 6.85], [0.03, -2.72, 13.66], [-4.1, -6.82, 9.55], [-0.04, -5.48, 16.39], [-4.17, -9.51, 12.37]]}}, "notes_on_the_results": {"doubts": ["At 35.7 eV the atoms were still rearranging when the time ran out."]}, "run_times": ["r²SCAN relaxation of the crystal's own cell in VASP (2 atoms): 31 s on 16 vCPUs (AMD EPYC).", "r²SCAN relaxation in VASP (144 atoms): 185 s on 32 vCPUs (AMD EPYC).", "a leg of a r²SCAN trajectory in VASP, 18 runs (144 atoms): 333 to 3,658 s each on 32 vCPUs (AMD EPYC, Intel Xeon).", "r²SCAN relaxation after a trajectory, in VASP (144 atoms): 533 s on 32 vCPUs (AMD EPYC).", "single points in VASP (r²SCAN, PBEsol, RPBE), 3 runs (144 atoms): 117 to 490 s each on 32 vCPUs (AMD EPYC, Intel Xeon).", "single point in VASP (r²SCAN), 4 runs (144 atoms): 184 to 416 s each on 32 vCPUs (AMD EPYC, Intel Xeon).", "single points in VASP (r²SCAN, HSE06), 3 runs (144 atoms): 1,074 to 1,770 s each on 32 vCPUs (Intel Xeon).", "r²SCAN single point in VASP, with Bader's charges by critic2 (144 atoms): 121 s on 32 vCPUs (AMD EPYC)."]}